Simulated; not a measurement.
{"formula": "EuAlH5", "space_group": "P2_12_12_1", "property": "refractive index and optical absorption", "method": {"name": "r²SCAN by independent particles, moved to HSE06's gap, without excitons, local fields, phonons or spin–orbit coupling", "program": "dft", "known_error": "We have no test on magnets, and in our tests on 54 other crystals with direct gaps over 1.2 eV, it missed the refractive index measured below the gap by 3% on average."}, "notes": ["The onsets share the error of HSE06's gap. In our tests on three rock-salt chalcogenides of divalent europium, HSE06's gap was 1 to 1.5 eV narrower than the measured one, and we have no test on its other compounds.", "Coordinates of k are in the reciprocal axes of the conventional cell.", "The remaining notes are on the crystal's structure and ground state.", "r²SCAN can make the volume of a compound of divalent Eu 5% too small.", "r²SCAN puts europium's filled 4f states too high, so the real gap may be much wider than r²SCAN's.", "r²SCAN can choose the wrong magnetic order, or give one to a crystal that really has none."], "caution": "Some of these results are doubtful; see the notes after them.", "structure": {"cell": {"a": 4.404, "b": 5.088, "c": 12.444}, "sites": [["Eu", "4a", 0.2115, 0.1396, 0.3408], ["Al", "4a", 0.1809, 0.1259, 0.0847], ["H", "4a", 0.02, 0.8859, 0.011], ["H", "4a", 0.0193, 0.8704, 0.4925], ["H", "4a", 0.125, 0.628, 0.3271], ["H", "4a", 0.1688, 0.1014, 0.6717], ["H", "4a", 0.1889, 0.6174, 0.6608]], "relaxed_in": "r²SCAN", "starting_structure": "a guess, made by putting other elements into another crystal's structure, and relaxing or resizing it with learned potentials"}, "values": {"refractive_index_at_long_wavelengths": 2.23, "electronic_permittivity": 4.97, "refractive_index_at_589_nm": 2.46, "refractive_index_at_589_nm_by_polarisation": {"along a": 2.5, "along b": 2.47, "along c": 2.42}, "birefringence_at_long_wavelengths": 0.003, "birefringence_at_589_nm": 0.081, "abbe_number": null, "onset_of_direct_absorption_at_1_per_μm_eV": 2.33, "onset_above_band_gap_eV": 0.1, "onset_of_direct_absorption_at_10_per_μm_eV": 2.61, "direct_absorption_at_589_nm_per_μm": 0, "efficiency_of_an_ideal_solar_cell_0.5_μm_thick_by_direct_absorption_percent": 15.1}, "ground_state": {"method": "r²SCAN", "program": "dft", "energy_above_hull_meV_per_atom": 0, "magnetic_order": "ferromagnetic"}, "notes_on_the_results": {"notes": ["Every transition is moved up by 1.65 eV, which makes the least direct gap 2.30 eV, as in HSE06. The band gap in HSE06 is 2.23 eV, and without phonons nothing is absorbed between the two.", "The transition across r²SCAN's least direct gap, at a point near k = (0, 0.38, 0), is weak: its Kane energy 2|p|²/m is 0.09 eV, as a mean over polarisations (0.00 along a, 0.26 along b and 0.00 along c). No transition at that point up to 3.0 eV higher has a mean Kane energy of 1 eV.", "Some polarisation reaches 1 per μm at 2.30 eV, and at 2.42 eV all of them do, a spread of 0.11 eV. By axis, it is first reached at 2.34 eV along a, 2.30 eV along b and 2.42 eV along c.", "Up to 9 eV, the mean ε₂, smoothed by 0.1 eV, has peaks of 4.3 at 3.3 eV and 6.8 at 7.2 eV.", "The mean index rises by 0.3265 from 656 to 486 nm, for an Abbe number of 4.5, which doesn't count, since the crystal absorbs at or near those wavelengths.", "Sunlight (AM1.5G) offers 10.1 mA/cm² above the band gap of 2.23 eV, of which a film 500 nm thick on a mirror, with no reflection at its front, absorbs 8.5 by direct transitions. With only the radiative loss of a perfect absorber with that gap, a film's efficiency would be 15.1%. That is as uncertain as the absorption near the edge.", "The shift exceeds the gap that it corrects, so the strength of the absorption near the edge is uncertain. Where that absorption is strong, the index is uncertain too, even at long wavelengths. In a magnet one shift for all transitions is crude, and those within an ion's own shell, which colour many such crystals, are missing. r²SCAN misplaces the f levels of Eu, so the transitions from or to them are unreliable.", "The remaining notes are on the crystal's structure and ground state.", "Learned potentials relaxed some other structures of this formula and put them higher, and DFT didn't calculate them, so one may still be lower."]}, "run_times": {"this_property": ["HSE06 single point with band energies (28 atoms, 24 k-points, bands at 7 k-points, spin-polarised): 41 s on 16 vCPUs (AMD EPYC).", "r²SCAN single point with independent-particle optics (28 atoms, 168 k-points, 84-point k-mesh for the optics, 180 bands, k·p interpolation between the k-points, spin-polarised): 90 s on 16 vCPUs (AMD EPYC).", "r²SCAN single point with independent-particle optics (28 atoms, 168 k-points, 1 k-point for the optics, 82 empty bands, spin-polarised): 71 s on 16 vCPUs (Intel Xeon).", "Together these used 54 vCPU-minutes."]}}